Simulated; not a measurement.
{"formula": "Sc2TiSnN", "space_group": "P4/mmm", "property": "orbital make-up of the electronic states", "method": {"name": "r²SCAN, with Löwdin's projections of the states", "program": "our DFT code", "known_error": "In our tests on 61 crystals, our DFT code and VASP agreed within 0.05 eV on a centre and 1 point on a share nine times in ten, but another choice of orbitals often changes a share by 10 to 60% of itself, and typically moves a centre by 0.1 eV, or by 0.3 for an early metal's d and 0.7 for a metal's p."}, "notes": ["Our DFT code projects the states on free atoms' orbitals, made orthogonal by Löwdin's method, and our own script averages over energy, so counts and shares are approximate.", "A shell's centre is the mean energy of the middle 80% of its filled states, over all its element's atoms, and its marks are the means around their 10% and 90% points. Its count includes its share of the bonds, so a formally empty shell has one too.", "What a shell has below the lowest energy that is counted, as in the 2s bands of N, O and F, is left out, so its count can be short.", "Energies are from the Fermi level, and states are counted down to −12 eV, or −17 for Sn 5s. A shell may have gaps between its marks, so its centre is a mean and needn't be a level. Weight in a distant band can pull a mark far out, and the centre too.", "Densities of states are of both spins, and are converged to about 5%, except beside narrow peaks and in dips. Those at the Fermi level are averaged over about 0.1 eV, so beside a steep edge they take in its tail.", "The rest of the states lies in shells that aren't named, such as most elements' outer s, or in no orbital, as between the atoms. Most metals' empty p shells aren't projected on, so their neighbours' counts and shares take in part of that weight.", "The d shell of Sc is wide enough to take in part of the neighbours' states, so its weight in the filled states and at the Fermi level can be too high.", "These states are calculated without spin–orbit coupling, which would split Sn 5p.", "The remaining notes are on the crystal's structure and ground state.", "r²SCAN can give a metal moments that are too large, or that the real one lacks, and can choose the wrong order."], "values": {"filled_shells": {"Sc 3d": {"electrons_per_atom": 1.9, "centre_eV": -2.49, "lower_mark_eV": -6.0, "upper_mark_eV": -0.3}, "Ti 3d": {"electrons_per_atom": 2.8, "centre_eV": -2.02, "lower_mark_eV": -5.4, "upper_mark_eV": -0.2}, "Sn 5s": {"electrons_per_atom": 1.4, "centre_eV": -8.49, "lower_mark_eV": -9.1, "upper_mark_eV": -6.7}, "Sn 5p": {"electrons_per_atom": 3.3, "centre_eV": -3.07, "lower_mark_eV": -4.9, "upper_mark_eV": -2.0}, "N 2p": {"electrons_per_atom": 4.2, "centre_eV": -4.84, "lower_mark_eV": -5.9, "upper_mark_eV": -3.7}}, "states_at_the_fermi_level_per_eV_per_atom": 0.44, "mean_states_per_eV_per_atom_in_ranges_from_the_fermi_level": {"−1.5 to 0 eV": 0.41, "−0.3 to 0 eV": 0.61, "0 to 0.3 eV": 0.44, "0 to 1.5 eV": 0.89}, "shares_at_the_fermi_level_percent": {"Sc 3d": 45, "Ti 3d": 38, "Sn 5p": 4, "N 2p": 3, "the rest": 9}, "states_at_the_fermi_level_per_eV_per_atom_of_its_element": {"Sc 3d": 0.5, "Ti 3d": 0.85, "Sn 5s": 0.009, "Sn 5p": 0.098, "N 2p": 0.061}}, "structure": {"cell": {"a": 4.509, "c": 4.122}, "sites": [["Sc", "2e", 0, 0.5, 0.5], ["Ti", "1a", 0, 0, 0], ["Sn", "1c", 0.5, 0.5, 0], ["N", "1b", 0, 0, 0.5]], "relaxed_in": "r²SCAN", "starting_structure": "a calculated one from the Alexandria database"}, "ground_state": {"method": "r²SCAN", "program": "our DFT code", "energy_above_hull_meV_per_atom": 63, "magnetic_order": "antiferromagnetic"}, "notes_on_the_results": {"notes": ["Within 1.5 eV of the Fermi level the density of states, per eV and atom and averaged over about 0.1 eV, is highest (1.60) at +0.75 eV. It stays above half of that from +0.48 to +0.97 eV. Within 1.5 eV of the Fermi level it is lowest (0.093) at −1.45 eV."]}, "run_times": {"this_property": ["Our DFT code, r²SCAN single point with density of states (10 atoms, 8×8×8 k-mesh, 15×15×15 k-mesh for the density of states, spin-polarised): 45 s on 16 vCPUs (AMD EPYC)."]}}